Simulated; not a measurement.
{"series": "on α-cristobalite SiO₂(101) with 4.9 single silanols per nm²: first SiCl₃L binds at O–H and loses Cl as HCl; and in this step H₂O replaces the grafted group's L with OH, releasing HL", "what_changes": "the ligand L", "about": "These values are gathered from the members' own records, and the series may have further members that aren't given here. A pair of members is compared in the methods that have both. The methods disagree on it if two put it in opposite orders, each by more than any stated margin, and it's otherwise too close to tell if one is within that margin. Signs are counted likewise. A percentage is null where the mean size is within the margin. Agreement between methods doesn't show that they're right.", "quantities": [{"quantity": "the barrier from the lowest earlier minimum on the surface to the saddle, in eV", "methods_and_checks": ["Plane-wave PAW DFT on slabs in VASP 6.6.1, with no zero-point terms. A learned potential proposed the structures, r²SCAN+rVV10 converged them, and any other method is a single point on those. This sort of step missed our check against measurements. Against 4 measured apparent activation energies, of silanes with silica's OH and of water with Al–CH₃, with zero-point terms added, r²SCAN+rVV10 was off by 0.27 eV on average (31% of their mean size), and too low in 2. On the same structures the error was 0.26 eV (30%) in HSE06-D3(BJ), 0.28 eV (33%) in rev-vdW-DF2, 0.48 eV (56%) in RPBE. Of 5 differences over 0.3 eV between those cases, r²SCAN+rVV10 had the right sign in 3, and was off by 0.45 eV (55%) on average. One reference was measured in supercritical CO₂, and one is our slope through two measured rates. No barrier of a metal precursor, or on a nitride, was checked. As a rough test of energies, one molecule's ligand exchanges in r²SCAN+rVV10 released this share of a whole cycle's measured heat, which includes the film's condensation: 72% for Al₂O₃. These checks, and any counts of repeated searches, are from calculations in our DFT code, another code. On our DFT code's structures for 81 cases, VASP's barriers and energies differed from that code's by a mean 0.016 eV in r²SCAN+rVV10 (1.4% of their mean size), by 0.009 eV or less in HSE06-D3(BJ) and RPBE (under 1%), and by 0.031 eV in rev-vdW-DF2 (3%). In the 38 quickest of 64 cases that were repeated whole, r²SCAN+rVV10's values differed by a median 0.013 eV (1%). But three of those searches ended with another path or site, and had values up to fourfold, or 1.5 eV, apart. RPBE has no dispersion term, so can put a state that dispersion binds, as it does a large adsorbed molecule, far too high. The methods' agreement is therefore also counted without it. A value “on a cluster” is a hybrid's on the slab, corrected to the named method on a cluster that is cut from it, and so isn't independent of that hybrid's."], "members": [{"member": "H", "r²SCAN+rVV10": 1.22, "CCSD(T) on a cluster": 1.6, "HSE06-D3(BJ)": 1.37, "rev-vdW-DF2": 1.27, "RPBE": 1.64, "ωB97M-V on a cluster": 1.5}, {"member": "SiCl₃", "note": "Its own record lists a doubt.", "r²SCAN+rVV10": 1.81, "CCSD(T) on a cluster": 2.02, "HSE06-D3(BJ)": 1.87, "rev-vdW-DF2": 1.69, "RPBE": 2.0, "ωB97M-V on a cluster": 1.79}], "agreement": {"margin": 0.03, "all methods but CCSD(T) on a cluster and RPBE and ωB97M-V on a cluster": {"on_each_member's_sign": {"agree": 2, "disagree": 0}, "on_each_pair's_order": {"agree": 1, "disagree": 0}}, "all methods": {"on_each_member's_sign": {"agree": 2, "disagree": 0}, "on_each_pair's_order": {"agree": 1, "disagree": 0}}, "HSE06-D3(BJ) against r²SCAN+rVV10": {"on_each_member's_sign": {"agree": 2, "disagree": 0}, "on_each_pair's_order": {"agree": 1, "disagree": 0}, "mean_difference": 0.105, "mean_absolute_difference_as_percent_of_the_mean_size": 6.9, "mean_absolute_difference_in_changes_between_members_as_percent_of_their_mean_size": 15.3}, "rev-vdW-DF2 against r²SCAN+rVV10": {"on_each_member's_sign": {"agree": 2, "disagree": 0}, "on_each_pair's_order": {"agree": 1, "disagree": 0}, "mean_difference": -0.035, "mean_absolute_difference_as_percent_of_the_mean_size": 5.6, "mean_absolute_difference_in_changes_between_members_as_percent_of_their_mean_size": 28.8}, "CCSD(T) on a cluster against r²SCAN+rVV10": {"on_each_member's_sign": {"agree": 2, "disagree": 0}, "on_each_pair's_order": {"agree": 1, "disagree": 0}, "mean_difference": 0.295, "mean_absolute_difference_as_percent_of_the_mean_size": 19.5, "mean_absolute_difference_in_changes_between_members_as_percent_of_their_mean_size": 28.8}, "RPBE against r²SCAN+rVV10": {"on_each_member's_sign": {"agree": 2, "disagree": 0}, "on_each_pair's_order": {"agree": 1, "disagree": 0}, "mean_difference": 0.305, "mean_absolute_difference_as_percent_of_the_mean_size": 20.1, "mean_absolute_difference_in_changes_between_members_as_percent_of_their_mean_size": 39.0}, "ωB97M-V on a cluster against r²SCAN+rVV10": {"on_each_member's_sign": {"agree": 2, "disagree": 0}, "on_each_pair's_order": {"agree": 1, "disagree": 0}, "mean_difference": 0.13, "mean_absolute_difference_as_percent_of_the_mean_size": 9.9, "mean_absolute_difference_in_changes_between_members_as_percent_of_their_mean_size": 50.8}}}, {"quantity": "the largest rise on the whole way from the reactants to the products, any desorption included, in eV", "methods_and_checks": ["Plane-wave PAW DFT on slabs in VASP 6.6.1, with no zero-point terms. A learned potential proposed the structures, r²SCAN+rVV10 converged them, and any other method is a single point on those. This sort of step missed our check against measurements. Against 4 measured apparent activation energies, of silanes with silica's OH and of water with Al–CH₃, with zero-point terms added, r²SCAN+rVV10 was off by 0.27 eV on average (31% of their mean size), and too low in 2. On the same structures the error was 0.26 eV (30%) in HSE06-D3(BJ), 0.28 eV (33%) in rev-vdW-DF2, 0.48 eV (56%) in RPBE. Of 5 differences over 0.3 eV between those cases, r²SCAN+rVV10 had the right sign in 3, and was off by 0.45 eV (55%) on average. One reference was measured in supercritical CO₂, and one is our slope through two measured rates. No barrier of a metal precursor, or on a nitride, was checked. As a rough test of energies, one molecule's ligand exchanges in r²SCAN+rVV10 released this share of a whole cycle's measured heat, which includes the film's condensation: 72% for Al₂O₃. These checks, and any counts of repeated searches, are from calculations in our DFT code, another code. On our DFT code's structures for 81 cases, VASP's barriers and energies differed from that code's by a mean 0.016 eV in r²SCAN+rVV10 (1.4% of their mean size), by 0.009 eV or less in HSE06-D3(BJ) and RPBE (under 1%), and by 0.031 eV in rev-vdW-DF2 (3%). In the 38 quickest of 64 cases that were repeated whole, r²SCAN+rVV10's values differed by a median 0.013 eV (1%). But three of those searches ended with another path or site, and had values up to fourfold, or 1.5 eV, apart. RPBE has no dispersion term, so can put a state that dispersion binds, as it does a large adsorbed molecule, far too high. The methods' agreement is therefore also counted without it. A value “on a cluster” is a hybrid's on the slab, corrected to the named method on a cluster that is cut from it, and so isn't independent of that hybrid's."], "members": [{"member": "H", "r²SCAN+rVV10": 1.22, "CCSD(T) on a cluster": 1.6, "HSE06-D3(BJ)": 1.37, "rev-vdW-DF2": 1.27, "RPBE": 1.64, "ωB97M-V on a cluster": 1.5}, {"member": "SiCl₃", "note": "Its own record lists a doubt.", "r²SCAN+rVV10": 1.81, "CCSD(T) on a cluster": 2.02, "HSE06-D3(BJ)": 1.87, "rev-vdW-DF2": 1.69, "RPBE": 2.0, "ωB97M-V on a cluster": 1.79}], "agreement": {"margin": 0.03, "all methods but CCSD(T) on a cluster and RPBE and ωB97M-V on a cluster": {"on_each_member's_sign": {"agree": 2, "disagree": 0}, "on_each_pair's_order": {"agree": 1, "disagree": 0}}, "all methods": {"on_each_member's_sign": {"agree": 2, "disagree": 0}, "on_each_pair's_order": {"agree": 1, "disagree": 0}}, "HSE06-D3(BJ) against r²SCAN+rVV10": {"on_each_member's_sign": {"agree": 2, "disagree": 0}, "on_each_pair's_order": {"agree": 1, "disagree": 0}, "mean_difference": 0.105, "mean_absolute_difference_as_percent_of_the_mean_size": 6.9, "mean_absolute_difference_in_changes_between_members_as_percent_of_their_mean_size": 15.3}, "rev-vdW-DF2 against r²SCAN+rVV10": {"on_each_member's_sign": {"agree": 2, "disagree": 0}, "on_each_pair's_order": {"agree": 1, "disagree": 0}, "mean_difference": -0.035, "mean_absolute_difference_as_percent_of_the_mean_size": 5.6, "mean_absolute_difference_in_changes_between_members_as_percent_of_their_mean_size": 28.8}, "CCSD(T) on a cluster against r²SCAN+rVV10": {"on_each_member's_sign": {"agree": 2, "disagree": 0}, "on_each_pair's_order": {"agree": 1, "disagree": 0}, "mean_difference": 0.295, "mean_absolute_difference_as_percent_of_the_mean_size": 19.5, "mean_absolute_difference_in_changes_between_members_as_percent_of_their_mean_size": 28.8}, "RPBE against r²SCAN+rVV10": {"on_each_member's_sign": {"agree": 2, "disagree": 0}, "on_each_pair's_order": {"agree": 1, "disagree": 0}, "mean_difference": 0.305, "mean_absolute_difference_as_percent_of_the_mean_size": 20.1, "mean_absolute_difference_in_changes_between_members_as_percent_of_their_mean_size": 39.0}, "ωB97M-V on a cluster against r²SCAN+rVV10": {"on_each_member's_sign": {"agree": 2, "disagree": 0}, "on_each_pair's_order": {"agree": 1, "disagree": 0}, "mean_difference": 0.13, "mean_absolute_difference_as_percent_of_the_mean_size": 9.9, "mean_absolute_difference_in_changes_between_members_as_percent_of_their_mean_size": 50.8}}}, {"quantity": "the saddle's energy from the gas, in eV", "methods_and_checks": ["Plane-wave PAW DFT on slabs in VASP 6.6.1, with no zero-point terms. A learned potential proposed the structures, r²SCAN+rVV10 converged them, and any other method is a single point on those. This sort of step missed our check against measurements. Against 4 measured apparent activation energies, of silanes with silica's OH and of water with Al–CH₃, with zero-point terms added, r²SCAN+rVV10 was off by 0.27 eV on average (31% of their mean size), and too low in 2. On the same structures the error was 0.26 eV (30%) in HSE06-D3(BJ), 0.28 eV (33%) in rev-vdW-DF2, 0.48 eV (56%) in RPBE. Of 5 differences over 0.3 eV between those cases, r²SCAN+rVV10 had the right sign in 3, and was off by 0.45 eV (55%) on average. One reference was measured in supercritical CO₂, and one is our slope through two measured rates. No barrier of a metal precursor, or on a nitride, was checked. As a rough test of energies, one molecule's ligand exchanges in r²SCAN+rVV10 released this share of a whole cycle's measured heat, which includes the film's condensation: 72% for Al₂O₃. These checks, and any counts of repeated searches, are from calculations in our DFT code, another code. On our DFT code's structures for 81 cases, VASP's barriers and energies differed from that code's by a mean 0.016 eV in r²SCAN+rVV10 (1.4% of their mean size), by 0.009 eV or less in HSE06-D3(BJ) and RPBE (under 1%), and by 0.031 eV in rev-vdW-DF2 (3%). In the 38 quickest of 64 cases that were repeated whole, r²SCAN+rVV10's values differed by a median 0.013 eV (1%). But three of those searches ended with another path or site, and had values up to fourfold, or 1.5 eV, apart. RPBE has no dispersion term, so can put a state that dispersion binds, as it does a large adsorbed molecule, far too high. The methods' agreement is therefore also counted without it. A value “on a cluster” is a hybrid's on the slab, corrected to the named method on a cluster that is cut from it, and so isn't independent of that hybrid's."], "members": [{"member": "H", "r²SCAN+rVV10": 0.51, "CCSD(T) on a cluster": 0.92, "HSE06-D3(BJ)": 0.67, "rev-vdW-DF2": 0.6, "RPBE": 1.27, "ωB97M-V on a cluster": 0.81}, {"member": "SiCl₃", "note": "Its own record lists a doubt.", "r²SCAN+rVV10": 1.13, "CCSD(T) on a cluster": 1.35, "HSE06-D3(BJ)": 1.18, "rev-vdW-DF2": 1.05, "RPBE": 1.59, "ωB97M-V on a cluster": 1.11}], "agreement": {"margin": 0.03, "all methods but CCSD(T) on a cluster and RPBE and ωB97M-V on a cluster": {"on_each_member's_sign": {"agree": 2, "disagree": 0}, "on_each_pair's_order": {"agree": 1, "disagree": 0}}, "all methods": {"on_each_member's_sign": {"agree": 2, "disagree": 0}, "on_each_pair's_order": {"agree": 1, "disagree": 0}}, "HSE06-D3(BJ) against r²SCAN+rVV10": {"on_each_member's_sign": {"agree": 2, "disagree": 0}, "on_each_pair's_order": {"agree": 1, "disagree": 0}, "mean_difference": 0.105, "mean_absolute_difference_as_percent_of_the_mean_size": 12.8, "mean_absolute_difference_in_changes_between_members_as_percent_of_their_mean_size": 17.7}, "rev-vdW-DF2 against r²SCAN+rVV10": {"on_each_member's_sign": {"agree": 2, "disagree": 0}, "on_each_pair's_order": {"agree": 1, "disagree": 0}, "mean_difference": 0.005, "mean_absolute_difference_as_percent_of_the_mean_size": 10.4, "mean_absolute_difference_in_changes_between_members_as_percent_of_their_mean_size": 27.4}, "CCSD(T) on a cluster against r²SCAN+rVV10": {"on_each_member's_sign": {"agree": 2, "disagree": 0}, "on_each_pair's_order": {"agree": 1, "disagree": 0}, "mean_difference": 0.315, "mean_absolute_difference_as_percent_of_the_mean_size": 38.4, "mean_absolute_difference_in_changes_between_members_as_percent_of_their_mean_size": 30.6}, "RPBE against r²SCAN+rVV10": {"on_each_member's_sign": {"agree": 2, "disagree": 0}, "on_each_pair's_order": {"agree": 1, "disagree": 0}, "mean_difference": 0.61, "mean_absolute_difference_as_percent_of_the_mean_size": 74.4, "mean_absolute_difference_in_changes_between_members_as_percent_of_their_mean_size": 48.4}, "ωB97M-V on a cluster against r²SCAN+rVV10": {"on_each_member's_sign": {"agree": 2, "disagree": 0}, "on_each_pair's_order": {"agree": 1, "disagree": 0}, "mean_difference": 0.14, "mean_absolute_difference_as_percent_of_the_mean_size": 19.5, "mean_absolute_difference_in_changes_between_members_as_percent_of_their_mean_size": 51.6}}}, {"quantity": "the adsorption energy, in eV", "methods_and_checks": ["Plane-wave PAW DFT on slabs in VASP 6.6.1, with no zero-point terms. A learned potential proposed the structures, r²SCAN+rVV10 converged them, and any other method is a single point on those. This sort of step missed our check against measurements. Against 4 measured apparent activation energies, of silanes with silica's OH and of water with Al–CH₃, with zero-point terms added, r²SCAN+rVV10 was off by 0.27 eV on average (31% of their mean size), and too low in 2. On the same structures the error was 0.26 eV (30%) in HSE06-D3(BJ), 0.28 eV (33%) in rev-vdW-DF2, 0.48 eV (56%) in RPBE. Of 5 differences over 0.3 eV between those cases, r²SCAN+rVV10 had the right sign in 3, and was off by 0.45 eV (55%) on average. One reference was measured in supercritical CO₂, and one is our slope through two measured rates. No barrier of a metal precursor, or on a nitride, was checked. As a rough test of energies, one molecule's ligand exchanges in r²SCAN+rVV10 released this share of a whole cycle's measured heat, which includes the film's condensation: 72% for Al₂O₃. These checks, and any counts of repeated searches, are from calculations in our DFT code, another code. On our DFT code's structures for 81 cases, VASP's barriers and energies differed from that code's by a mean 0.016 eV in r²SCAN+rVV10 (1.4% of their mean size), by 0.009 eV or less in HSE06-D3(BJ) and RPBE (under 1%), and by 0.031 eV in rev-vdW-DF2 (3%). In the 38 quickest of 64 cases that were repeated whole, r²SCAN+rVV10's values differed by a median 0.013 eV (1%). But three of those searches ended with another path or site, and had values up to fourfold, or 1.5 eV, apart. RPBE has no dispersion term, so can put a state that dispersion binds, as it does a large adsorbed molecule, far too high. The methods' agreement is therefore also counted without it. A value “on a cluster” is a hybrid's on the slab, corrected to the named method on a cluster that is cut from it, and so isn't independent of that hybrid's."], "members": [{"member": "H", "r²SCAN+rVV10": -0.72, "CCSD(T) on a cluster": -0.68, "HSE06-D3(BJ)": -0.71, "rev-vdW-DF2": -0.66, "RPBE": -0.37, "ωB97M-V on a cluster": -0.7}, {"member": "SiCl₃", "note": "Its own record lists a doubt.", "r²SCAN+rVV10": -0.69, "CCSD(T) on a cluster": -0.67, "HSE06-D3(BJ)": -0.68, "rev-vdW-DF2": -0.64, "RPBE": -0.41, "ωB97M-V on a cluster": -0.68}], "agreement": {"margin": 0.03, "all methods but CCSD(T) on a cluster and RPBE and ωB97M-V on a cluster": {"on_each_member's_sign": {"agree": 2, "disagree": 0}, "on_each_pair's_order": {"agree": 0, "disagree": 0, "too_close_to_tell": 1}}, "all methods": {"on_each_member's_sign": {"agree": 2, "disagree": 0}, "on_each_pair's_order": {"agree": 0, "disagree": 0, "too_close_to_tell": 1}}, "HSE06-D3(BJ) against r²SCAN+rVV10": {"on_each_member's_sign": {"agree": 2, "disagree": 0}, "on_each_pair's_order": {"agree": 0, "disagree": 0, "too_close_to_tell": 1}, "mean_difference": 0.01, "mean_absolute_difference_as_percent_of_the_mean_size": 1.4, "mean_absolute_difference_in_changes_between_members_as_percent_of_their_mean_size": 0.0}, "rev-vdW-DF2 against r²SCAN+rVV10": {"on_each_member's_sign": {"agree": 2, "disagree": 0}, "on_each_pair's_order": {"agree": 0, "disagree": 0, "too_close_to_tell": 1}, "mean_difference": 0.055, "mean_absolute_difference_as_percent_of_the_mean_size": 7.8, "mean_absolute_difference_in_changes_between_members_as_percent_of_their_mean_size": 33.3}, "CCSD(T) on a cluster against r²SCAN+rVV10": {"on_each_member's_sign": {"agree": 2, "disagree": 0}, "on_each_pair's_order": {"agree": 0, "disagree": 0, "too_close_to_tell": 1}, "mean_difference": 0.03, "mean_absolute_difference_as_percent_of_the_mean_size": 4.3, "mean_absolute_difference_in_changes_between_members_as_percent_of_their_mean_size": 66.7}, "RPBE against r²SCAN+rVV10": {"on_each_member's_sign": {"agree": 2, "disagree": 0}, "on_each_pair's_order": {"agree": 0, "disagree": 0, "too_close_to_tell": 1}, "mean_difference": 0.315, "mean_absolute_difference_as_percent_of_the_mean_size": 44.7, "mean_absolute_difference_in_changes_between_members_as_percent_of_their_mean_size": 233.3}, "ωB97M-V on a cluster against r²SCAN+rVV10": {"on_each_member's_sign": {"agree": 2, "disagree": 0}, "on_each_pair's_order": {"agree": 0, "disagree": 0, "too_close_to_tell": 1}, "mean_difference": 0.015, "mean_absolute_difference_as_percent_of_the_mean_size": 2.1, "mean_absolute_difference_in_changes_between_members_as_percent_of_their_mean_size": 33.3}}}, {"quantity": "the reaction energy, in eV", "methods_and_checks": ["Plane-wave PAW DFT on slabs in VASP 6.6.1, with no zero-point terms. A learned potential proposed the structures, r²SCAN+rVV10 converged them, and any other method is a single point on those. This sort of step missed our check against measurements. Against 4 measured apparent activation energies, of silanes with silica's OH and of water with Al–CH₃, with zero-point terms added, r²SCAN+rVV10 was off by 0.27 eV on average (31% of their mean size), and too low in 2. On the same structures the error was 0.26 eV (30%) in HSE06-D3(BJ), 0.28 eV (33%) in rev-vdW-DF2, 0.48 eV (56%) in RPBE. Of 5 differences over 0.3 eV between those cases, r²SCAN+rVV10 had the right sign in 3, and was off by 0.45 eV (55%) on average. One reference was measured in supercritical CO₂, and one is our slope through two measured rates. No barrier of a metal precursor, or on a nitride, was checked. As a rough test of energies, one molecule's ligand exchanges in r²SCAN+rVV10 released this share of a whole cycle's measured heat, which includes the film's condensation: 72% for Al₂O₃. These checks, and any counts of repeated searches, are from calculations in our DFT code, another code. On our DFT code's structures for 81 cases, VASP's barriers and energies differed from that code's by a mean 0.016 eV in r²SCAN+rVV10 (1.4% of their mean size), by 0.009 eV or less in HSE06-D3(BJ) and RPBE (under 1%), and by 0.031 eV in rev-vdW-DF2 (3%). In the 38 quickest of 64 cases that were repeated whole, r²SCAN+rVV10's values differed by a median 0.013 eV (1%). But three of those searches ended with another path or site, and had values up to fourfold, or 1.5 eV, apart. RPBE has no dispersion term, so can put a state that dispersion binds, as it does a large adsorbed molecule, far too high. The methods' agreement is therefore also counted without it. A value “on a cluster” is a hybrid's on the slab, corrected to the named method on a cluster that is cut from it, and so isn't independent of that hybrid's."], "members": [{"member": "H", "r²SCAN+rVV10": -1.33, "HSE06-D3(BJ)": -1.15, "rev-vdW-DF2": -1.21, "RPBE": -0.94}, {"member": "SiCl₃", "note": "Its own record lists a doubt.", "r²SCAN+rVV10": -1.3, "HSE06-D3(BJ)": -1.03, "rev-vdW-DF2": -1.1, "RPBE": -1.41}], "agreement": {"margin": 0.03, "all methods but RPBE": {"on_each_member's_sign": {"agree": 2, "disagree": 0}, "on_each_pair's_order": {"agree": 0, "disagree": 0, "too_close_to_tell": 1}}, "all methods": {"on_each_member's_sign": {"agree": 2, "disagree": 0}, "on_each_pair's_order": {"agree": 0, "disagree": 1}}, "HSE06-D3(BJ) against r²SCAN+rVV10": {"on_each_member's_sign": {"agree": 2, "disagree": 0}, "on_each_pair's_order": {"agree": 0, "disagree": 0, "too_close_to_tell": 1}, "mean_difference": 0.225, "mean_absolute_difference_as_percent_of_the_mean_size": 17.1, "mean_absolute_difference_in_changes_between_members_as_percent_of_their_mean_size": 300.0}, "rev-vdW-DF2 against r²SCAN+rVV10": {"on_each_member's_sign": {"agree": 2, "disagree": 0}, "on_each_pair's_order": {"agree": 0, "disagree": 0, "too_close_to_tell": 1}, "mean_difference": 0.16, "mean_absolute_difference_as_percent_of_the_mean_size": 12.2, "mean_absolute_difference_in_changes_between_members_as_percent_of_their_mean_size": 266.7}, "RPBE against r²SCAN+rVV10": {"on_each_member's_sign": {"agree": 2, "disagree": 0}, "on_each_pair's_order": {"agree": 0, "disagree": 0, "too_close_to_tell": 1}, "mean_difference": 0.14, "mean_absolute_difference_as_percent_of_the_mean_size": 19.0, "mean_absolute_difference_in_changes_between_members_as_percent_of_their_mean_size": 1666.7}}}]}